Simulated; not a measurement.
{"title": "SF₄ breaking the Si–O back bond of (*O)₂SiF₂, on amorphous SiO₂ with 4.1 OH per nm² (after 1 HF), at site 1", "sort": "cleavage of a back bond", "process": "chemical etching, by neutral molecules or atoms in a vacuum, with no ions, light or solvent", "equation": "(*O)₂SiF₂ + SF₄(g) → (*O)SiF₃ + *OSF₃", "notation": "A star marks an atom that is bound to the rest of the solid, a dot a dangling bond, and (g) one molecule or atom in the gas.", "surface": "amorphous SiO₂ with 4.1 OH per nm². On the reacting Si atom, F took the place of OH. The surface had already been through (*O)₃SiF + HF(g) → (*O)₂SiF₂ + *OH. Each earlier step gave the lowest such product that a search found, whatever its barrier. The values are those of this slab's site 1 alone, and a glass's other sites can differ widely, even with the same formula.", "molecules": ["SF₄, sulfur tetrafluoride"], "series": [{"series": "A molecule breaks one of a surface atom's bonds (the proton's relay: none; the surface: amorphous SiO₂ with 4.1 OH per nm²; the site: 1; the bond: to *O (a back bond); the atom's end groups: F₂; the atom's bonds to the solid: 2; the earlier steps: 1 × HF)", "what_changes": "the etchant", "here": "SF₄"}, {"series": "A molecule breaks one of a surface atom's bonds (the etchant: SF₄; the proton's relay: none; the atom's end groups: F₂; the atom's bonds to the solid: 2; the earlier steps: 1 × HF; the kind of bond: one to the solid)", "what_changes": "the surface and its site", "here": "amorphous SiO₂ with 4.1 OH per nm²; site 1; (*O)₂SiF₂; bond to *O (a back bond)"}, {"series": "A molecule breaks one of a surface atom's bonds (the etchant: SF₄; the proton's relay: none; the surface: amorphous SiO₂ with 4.1 OH per nm²; the site: 1; the atom's end groups at first: F; the kind of bond: one to the solid; the earlier steps' gas: HF)", "what_changes": "the number of earlier steps on that atom", "here": "1, (*O)₂SiF₂, bond to *O (a back bond)"}], "method": {"slab": "The slab was cut from a glass that the learned potential PET-MAD-S 1.6 quenched from the melt, and that r²SCAN+rVV10 relaxed to zero stress. Its lower part is held, and the cut bonds there are capped with H or OH. That potential chose which silanols to condense, and annealed the top, and r²SCAN+rVV10 then chose among several forms. For this record DFT relaxed all but the 34 held atoms of the slab's 102 (Si₂₉H₁₂O₅₉F₂), in a periodic cell of 12.05 by 12.04 Å at 91° (1.45 nm²) that is 27.5 Å high. The cell's sides and the held atoms' places were set beforehand, with our DFT code, another plane-wave PAW code.", "dft": "Plane-wave PAW DFT in VASP 6.6.1, with a cutoff of 500 eV, the Γ point alone, Gaussian smearing of 0.01 eV and a dipole correction. Each gas is one molecule in a box, at the same cutoff. The PAW datasets are VASP's F_GW_new, H_GW, O_GW_new, S_h and Si, whose projectors are applied in real space on slabs. Structures were converged on r²SCAN+rVV10's own forces, to 0.03 eV/Å unless a doubt says otherwise, by our optimiser, in which a learned potential only chooses the next point. Each energy is then a single point from a fresh start, with its total moment held at a whole number. Where a closed shell on a slab had orbitals that polarise easily, or a narrow gap, a start with opposed moments was tried too, and a triplet if that won, if the gap was narrow or, in r²SCAN+rVV10, if one atom had filled and empty levels close together. A molecule with a small gap was tried at other total moments. Other methods began from r²SCAN+rVV10's moments, and on a slab kept an open shell's total. The lowest state is given, and that search can miss a lower one. The values in HSE06-D3(BJ), rev-vdW-DF2 and RPBE are such single points on r²SCAN+rVV10's structures, and not those methods' own minima or saddles. RPBE has no dispersion term, so can put a state that dispersion binds, as it does a large adsorbed molecule, far too high. Short launches in RPBE start each run, seed its spins, and print the charges of r²SCAN+rVV10's orbitals, which they then hold still. Their energies and forces, of which VASP can warn, aren't used. HSE06's exact exchange is on VASP's coarser grid (PRECFOCK = Fast), which by an estimate puts about 1% of such cases off by 0.02 to 0.05 eV, or over 10% of a small value.", "search": "Paths were searched with the potential PET-MAD (PET-MAD-S 1.6, learned from r²SCAN without spin), with D3(BJ) added. From 4 choices of reacting atoms it relaxed 179 poses with the bonds half made, tried to climb from 28 of them to saddles, and drove the bonds from 16 other starts, and found 19 paths, repeats included. 5 of the lowest paths were then tried in DFT. The record gives one that runs downhill from the gas if there is one, and otherwise the lowest, preferring those without side reactions. Each saddle has a negative curvature in DFT, and was followed down on both sides. A lower path, or another reaction altogether, may exist. Any barrier between the gas and the path's start wasn't searched for in DFT. Beside those counts, a second search from 40 new starts, with another learned potential, offered DFT two further paths. The lowest product was also sought by a second search, from new starts.", "clusters": "A value “on a cluster” is the slab's in HSE06-D3(BJ), plus the named method's less HSE06-D3(BJ)'s on H4F6O2SSi2, which is cut from each structure around the reacting atoms, with H on its 4 cut bonds. A gas is its own cluster. Those runs are PySCF's, all-electron and scalar-relativistic (X2C), with density fitting and no counterpoise correction. The functionals are in x2c-TZVPPall with added diffuse functions, and the VV10 and rVV10 terms are evaluated on densities that were converged without them. CCSD(T) is on restricted Hartree–Fock orbitals in x2c-TZVPPall, with a frozen core, and without the empty natural orbitals that MP2 and HSE06 hardly fill. MP2 adds those orbitals and the step to x2c-QZVPPall with diffuse functions, without extrapolating. Whatever the cluster leaves out, such as most of a molecule's binding by dispersion, stays the hybrid's. As a test of the cut, the change from r²SCAN+rVV10 to HSE06-D3(BJ) in the barrier differs by 0.03 eV between cluster and slab, or 6% of that value. In six steps of deposition, ωB97M-V's values on a cluster lay a mean 0.07 eV (6%) from its values on the whole slab in our DFT code, mostly binding more, and 0.19 eV (25%) for one adsorption.", "zero_point_terms": "They are harmonic, from the vibrations of 11 atoms at and around the reacting bonds, with all the others held. DFT's are from central differences of 0.03 Å, which soften the turning of an X–H, so that a free H₂'s or HF's reads up to about 200i cm⁻¹. "}, "known_errors": ["Where 17 saddles from the same search were set against experiments, mostly for small molecules on silicon and metals, r²SCAN+rVV10's energy from the gas was off by 0.38 eV on average (70% of their mean size), and too low in 16. Against seven measured activation energies of eliminations from silanes, halodisilanes and germanes in the gas, r²SCAN+rVV10 with zero-point terms was off by 0.18 eV on average (8%), and missed our mark on the changes between like reactions (0.28 eV off, or about 100% of their mean size). On those molecules ωB97M-V (7%) and CCSD(T) (5%) met our marks. The highest step of one atom's removal didn't predict the measured activation energies of eight whole etches of Si and SiO₂, and missed our mark. Three of those, all by halogens or their atoms, had a stage for which no path to a stable product was found, and the other five were off by 0.8 eV on average (about 80%). These checks, and any counts of repeated searches, are from calculations in our DFT code, another code. The quickest 26 of 28 steps that were searched afresh in both codes had the same sort of outcome, though in one a search found only a part of the path. Their r²SCAN+rVV10 barriers and other energies differed by a mean 0.018 eV (under 2%), and by at most 0.05 eV but for two reaction energies (0.13 and 0.28 eV), whose searches probably found different products. The other 2 weren't compared.", "In a random 44 steps with a whole barrier, a harder search from another seed moved that by a mean 0.04 eV (3%), and lowered no highest saddle by over 0.05 eV, but in two it found only a barrier 0.3 or 0.5 eV (5 or 48%) higher. Of eight with a partial or stray path, it lowered one by 1.05 eV (75% of those barriers' mean). Of 11 with no barrier, it gave a saddle in one. ", "Energies are electronic ones, extrapolated to no smearing, with no zero-point, thermal or entropy terms and no spin–orbit coupling. They hold for this slab and coverage, and the slab's size wasn't varied for this case.", "A surface that earlier steps prepared may not be in its lowest form. "], "doubts": ["This is one patch of 1.5 nm² of one glass, whose sites differ from each other and from other patches'. It has strained small rings, and hollows about 5 Å deep.", "Some of these results are doubtful; see the notes after them."], "reacting_bonds": {"mechanism_searched": "The reacting Si atom gains F, and the O atom from which it parts gains SF₃.", "site_and_mechanism": "directly", "bonds_to_form": ["Si74–F106", "O77–S103"], "bonds_to_break": ["F106–S103", "Si74–O77"]}, "outcome": "Two saddles were found on the path.", "values": [{"quantity": "barrier", "definition": "The energy of saddle 1 less that of the adsorbed complex. It's the path's largest rise from a minimum to a later saddle. The path itself starts 0.57 eV above the latter, and no barrier between those two was calculated.", "eV": {"r²SCAN+rVV10": 0.63, "CCSD(T) on a cluster": 0.82, "HSE06-D3(BJ)": 0.83, "rev-vdW-DF2": 0.64, "RPBE": 1.15, "ωB97M-V on a cluster": 0.75}, "agreement": "The slab's 3 methods with dispersion span 0.20 eV, or 32% of r²SCAN+rVV10's value.", "zero_point_term_to_add_eV": {"r²SCAN+rVV10": 0.01}}, {"quantity": "saddle's energy from the gas", "definition": "The energy of saddle 1 less that of the reactants apart. It's negative where the saddle lies below the gas's level.", "eV": {"r²SCAN+rVV10": 0.02, "CCSD(T) on a cluster": 0.26, "HSE06-D3(BJ)": 0.25, "rev-vdW-DF2": 0.07, "RPBE": 1.17, "ωB97M-V on a cluster": 0.18}, "agreement": "The slab's 3 methods with dispersion agree on the sign, and span 0.23 eV.", "zero_point_term_to_add_eV": {"r²SCAN+rVV10": 0.02}}, {"quantity": "reverse barrier", "definition": "The energy of saddle 1 less that of the path's end. It's the largest such rise on the way back from the path's end.", "eV": {"r²SCAN+rVV10": 0.4, "CCSD(T) on a cluster": 0.57, "HSE06-D3(BJ)": 0.52, "rev-vdW-DF2": 0.39, "RPBE": 0.89, "ωB97M-V on a cluster": 0.46}, "agreement": "The slab's 3 methods with dispersion span 0.13 eV, or 32% of r²SCAN+rVV10's value.", "zero_point_term_to_add_eV": {"r²SCAN+rVV10": 0.01}}, {"quantity": "adsorption energy", "definition": "The energy of the adsorbed complex less that of the reactants apart. It's negative where the gas binds, before it reacts. Only places near the reacting sites were searched.", "eV": {"r²SCAN+rVV10": -0.61, "CCSD(T) on a cluster": -0.57, "HSE06-D3(BJ)": -0.58, "rev-vdW-DF2": -0.56, "RPBE": 0.02, "ωB97M-V on a cluster": -0.57}, "agreement": "The slab's 3 methods with dispersion agree on the sign, and span 0.05 eV, or 8% of r²SCAN+rVV10's value.", "zero_point_term_to_add_eV": {"r²SCAN+rVV10": 0.01}}, {"quantity": "reaction energy", "definition": "The energy of the path's end less that of the reactants apart. It's negative where the step releases energy. The product is the minimum in which this path ends, and may not be the lowest.", "eV": {"r²SCAN+rVV10": -0.38, "CCSD(T) on a cluster": -0.32, "HSE06-D3(BJ)": -0.27, "rev-vdW-DF2": -0.32, "RPBE": 0.29, "ωB97M-V on a cluster": -0.28}, "agreement": "The slab's 3 methods with dispersion agree on the sign, and span 0.11 eV, or 29% of r²SCAN+rVV10's value. RPBE, without dispersion, has the opposite sign to r²SCAN+rVV10.", "zero_point_term_to_add_eV": {"r²SCAN+rVV10": 0.01}}, {"quantity": "reaction energy to the lowest product found", "definition": "The same equation's energy, to the lowest product of a separate search over sites and conformers, which a learned potential proposed and DFT relaxed. No path to that product was calculated. This case's series take this value. Its route or site: directly. In it Si74 is bonded to F101, F100, F104 and O77; O78 is bonded to S103 and Si71; S103 is bonded to O78, F105, F107 and F106; F104 is bonded to Si74.", "eV": {"r²SCAN+rVV10": -0.84, "HSE06-D3(BJ)": -0.73, "rev-vdW-DF2": -0.72, "RPBE": -0.13}, "agreement": "The slab's 3 methods with dispersion agree on the sign, and span 0.12 eV, or 14% of r²SCAN+rVV10's value. RPBE, without dispersion, has the same sign as r²SCAN+rVV10."}], "rate_constants": {"about": "log₁₀ of rates in s⁻¹ over one saddle at one site, by harmonic transition-state theory. Each takes its method's energies, and r²SCAN+rVV10's quantum vibrations of the atoms that the zero-point terms cover, with those under 50 cm⁻¹ raised to that. The spread is that of the methods with dispersion. It isn't the whole error, since tunnelling, other paths, anharmonic motion and the other atoms' entropy are left out. None is given where a barrier is too low for the theory, or from a molecule that the method binds by under 3kT. They haven't been checked against measurements, and aren't rates of growth or etching.", "tables": [{"of": "From the gas over saddle 1. It's for a free site and an ideal gas at 1 Torr, and holds while adsorbed molecules mostly desorb again. None is given where they would mostly fill the site.", "rates": [{"celsius": 25, "log10_per_second": {"r²SCAN+rVV10": -0.9, "CCSD(T) on a cluster": -4.9, "HSE06-D3(BJ)": -4.8, "rev-vdW-DF2": -1.7, "RPBE": -20.3, "ωB97M-V on a cluster": -3.5}, "spread_in_decades": 4.0}, {"celsius": 250, "log10_per_second": {"r²SCAN+rVV10": -0.3, "CCSD(T) on a cluster": -2.6, "HSE06-D3(BJ)": -2.6, "rev-vdW-DF2": -0.8, "RPBE": -11.4, "ωB97M-V on a cluster": -1.9}, "spread_in_decades": 2.3}, {"celsius": 600, "log10_per_second": {"r²SCAN+rVV10": 0.1, "CCSD(T) on a cluster": -1.2, "HSE06-D3(BJ)": -1.2, "rev-vdW-DF2": -0.1, "RPBE": -6.5, "ωB97M-V on a cluster": -0.8}, "spread_in_decades": 1.3}]}, {"of": "From the adsorbed complex over saddle 1. The molecule can desorb instead, so this doesn't rank gases by how readily they react.", "rates": [{"celsius": 25, "log10_per_second": {"r²SCAN+rVV10": 0.7, "CCSD(T) on a cluster": -2.6, "HSE06-D3(BJ)": -2.7, "rev-vdW-DF2": 0.6, "RPBE": null, "ωB97M-V on a cluster": -1.3}, "spread_in_decades": 3.4}, {"celsius": 250, "log10_per_second": {"r²SCAN+rVV10": 5.2, "CCSD(T) on a cluster": 3.3, "HSE06-D3(BJ)": 3.2, "rev-vdW-DF2": 5.1, "RPBE": null, "ωB97M-V on a cluster": 4.0}, "spread_in_decades": 2.0}, {"celsius": 600, "log10_per_second": {"r²SCAN+rVV10": 7.6, "CCSD(T) on a cluster": 6.4, "HSE06-D3(BJ)": 6.4, "rev-vdW-DF2": 7.5, "RPBE": null, "ωB97M-V on a cluster": 6.9}, "spread_in_decades": 1.2}]}, {"of": "Backwards from the path's end over saddle 1.", "rates": [{"celsius": 25, "log10_per_second": {"r²SCAN+rVV10": 5.0, "CCSD(T) on a cluster": 2.0, "HSE06-D3(BJ)": 2.9, "rev-vdW-DF2": 5.2, "RPBE": -3.3, "ωB97M-V on a cluster": 4.0}, "spread_in_decades": 3.2}, {"celsius": 250, "log10_per_second": {"r²SCAN+rVV10": 7.8, "CCSD(T) on a cluster": 6.1, "HSE06-D3(BJ)": 6.6, "rev-vdW-DF2": 7.9, "RPBE": 3.1, "ωB97M-V on a cluster": 7.3}, "spread_in_decades": 1.8}, {"celsius": 600, "log10_per_second": {"r²SCAN+rVV10": 9.3, "CCSD(T) on a cluster": 8.3, "HSE06-D3(BJ)": 8.6, "rev-vdW-DF2": 9.4, "RPBE": 6.5, "ωB97M-V on a cluster": 9.0}, "spread_in_decades": 1.1}]}]}, "notes": ["Where two minima follow each other on the path, the saddle between them wasn't located. They can differ in conformation or in bonding."], "states": {"about": "All of these are r²SCAN+rVV10's, unless a key names another method. An atom's number is its place in the cell, and a bonded neighbour is any atom within about 1.3 times the sum of the covalent radii, which at a saddle can be a mere contact. Energies count from the surface before the step, with any arriving gas far away. An imaginary wavenumber is from DFT's curvature along a direction that the optimiser's model gave, so its size is roughly a lower limit. A slab's gap and edges are those of the whole thin slab at its k-points, surface states and underside included, so they aren't the material's own. Where a molecule has no bound empty level, its LUMO is a state of its box. The dipole is the whole cell's, and is positive where its positive end is on top. Bader's charges are from VASP's smooth valence density, in basins that critic2 found, and in tests lay up to 0.23 e from those of our DFT code (about 6% of Si's, and 10% of H's). ", "in_order": [{"state": "the surface before the step", "is": "a minimum", "lengths_Å": {"Si74–O77": 1.61}, "bonded_neighbours_Å": {"Si74": "F100 1.57, F101 1.58, O78 1.59, O77 1.61", "O77": "Si74 1.61, Si69 1.62"}, "bader_charges_e": {"Si74": 3.27, "O77": -1.62}, "gap_eV": {"r²SCAN+rVV10": 6.33, "HSE06-D3(BJ)": 7.41}, "band_edges_from_the_vacuum_eV": {"r²SCAN+rVV10": {"highest_filled": -8.03, "lowest_empty": -1.7}, "HSE06-D3(BJ)": {"highest_filled": -8.98, "lowest_empty": -1.57}}, "dipole_e_Å": -0.29, "angles_deg": {"Si74–O77–Si69": 132}}, {"state": "the arriving gas", "is": "a molecule of SF₄", "lengths_Å": {"F106–S103": 1.67}, "bonded_neighbours_Å": {"S103": "F104 1.56, F105 1.56, F106 1.67, F107 1.67", "F106": "S103 1.67"}, "bader_charges_e": {"S103": 2.6, "F106": -0.65}, "homo_lumo_gap_eV": {"r²SCAN+rVV10": 5.7, "HSE06-D3(BJ)": 7.05}}, {"state": "the adsorbed complex", "is": "a minimum off the path, the lowest that was found with the gas whole, which may lie at another site", "energy_eV": -0.61, "lengths_Å": {"F106–S103": 1.62, "F107–H93": 1.88, "F107–H99": 1.89}, "bonded_neighbours_Å": {"H93": "O92 0.97", "H99": "O98 0.97", "S103": "F104 1.55, F105 1.55, F106 1.62, F107 1.80", "F106": "S103 1.62", "F107": "S103 1.80"}, "bader_charges_e": {"H93": 0.69, "H99": 0.69, "S103": 2.6, "F106": -0.65, "F107": -0.66, "sum over the atoms from the gas": 0.01}, "gap_eV": {"r²SCAN+rVV10": 4.67, "HSE06-D3(BJ)": 6.1}, "dipole_e_Å": -0.52}, {"state": "the path's start", "is": "a minimum", "energy_eV": -0.04, "lengths_Å": {"Si74–F106": 1.82, "O77–S103": 2.73, "F106–S103": 2.11, "Si74–O77": 1.66}}, {"state": "saddle 1", "is": "a saddle", "energy_eV": 0.02, "lengths_Å": {"Si74–F106": 1.73, "O77–S103": 2.51, "F106–S103": 2.31, "Si74–O77": 1.69}, "angles_deg": {"S103–F106–Si74": 107, "O77–Si74–F106": 87, "F106–S103–O77": 58, "Si74–O77–S103": 100}, "bonded_neighbours_Å": {"Si74": "F100 1.59, F101 1.63, F106 1.73, O77 1.69, O78 1.72", "O77": "Si69 1.62, Si74 1.69", "S103": "F104 1.55, F105 1.55, F107 1.56", "F106": "Si74 1.73"}, "bader_charges_e": {"Si74": 3.29, "O77": -1.58, "S103": 2.64, "F106": -0.8, "sum over the atoms from the gas": -0.08}, "gap_eV": {"r²SCAN+rVV10": 4.46, "HSE06-D3(BJ)": 5.77}, "dipole_e_Å": -0.51}, {"state": "intermediate 1", "is": "a minimum", "energy_eV": -0.08, "lengths_Å": {"Si74–F106": 1.68, "O77–S103": 2.34, "F106–S103": 2.56, "Si74–O77": 1.73}}, {"state": "intermediate 2", "is": "a minimum", "energy_eV": -0.12, "lengths_Å": {"Si74–F106": 1.61, "O77–S103": 2.09, "F106–S103": 2.7, "Si74–O77": 1.94}}, {"state": "saddle 2", "is": "a saddle", "energy_eV": -0.11, "lengths_Å": {"Si74–F106": 1.6, "O77–S103": 1.97, "F106–S103": 2.74, "Si74–O77": 2.11}, "angles_deg": {"S103–F106–Si74": 101, "O77–Si74–F106": 82, "F106–S103–O77": 61, "Si74–O77–S103": 114}, "bonded_neighbours_Å": {"Si74": "F100 1.58, F106 1.60, F101 1.62, O78 1.62, O77 2.11", "O77": "Si69 1.64, Si74 2.11, S103 1.97", "S103": "F107 1.56, F105 1.56, F104 1.62, O77 1.97", "F106": "Si74 1.60"}, "bader_charges_e": {"Si74": 3.28, "O77": -1.4, "S103": 2.53, "F106": -0.84, "sum over the atoms from the gas": -0.27}, "gap_eV": {"r²SCAN+rVV10": 5.21, "HSE06-D3(BJ)": 6.58}, "dipole_e_Å": -0.5}, {"state": "the path's end", "is": "a minimum", "energy_eV": -0.38, "lengths_Å": {"Si74–F106": 1.58, "O77–S103": 1.73, "F106–S103": 3.21, "Si74–O77": 3.13}, "bonded_neighbours_Å": {"Si74": "F100 1.56, F101 1.57, F106 1.58, O78 1.59", "O77": "Si69 1.64, S103 1.73", "S103": "F107 1.58, F105 1.58, F104 1.69, O77 1.73", "F106": "Si74 1.58"}, "bader_charges_e": {"Si74": 3.28, "O77": -1.37, "S103": 2.49, "F106": -0.84, "sum over the atoms from the gas": -0.31}, "gap_eV": {"r²SCAN+rVV10": 5.4, "HSE06-D3(BJ)": 6.7}, "dipole_e_Å": -0.33}]}, "structures": {"about": "Positions in Å of the reacting groups and the atoms that hold them, with the vacuum along +z. The minima and saddles are r²SCAN+rVV10's. The slab is periodic in its plane, so two bonded atoms may be printed a cell apart.", "the path's start": "Si69 6.38 -1.05 14.40; Si74 8.00 0.97 15.99; O77 6.83 0.38 14.97; O78 9.20 -0.09 15.41; F100 7.95 0.43 17.48; F101 8.95 2.26 15.78; S103 5.18 2.55 15.04; F104 5.30 4.00 15.54; F105 4.25 2.04 16.18; F106 6.74 2.21 16.42; F107 3.98 2.88 14.08", "saddle 1": "Si69 6.36 -1.02 14.42; Si74 7.99 0.98 16.06; O77 6.77 0.43 15.03; O78 9.14 -0.08 15.35; F100 8.06 0.31 17.50; F101 8.96 2.26 15.77; S103 5.32 2.48 14.92; F104 4.90 3.93 15.24; F105 4.35 1.83 15.95; F106 6.84 2.15 16.63; F107 4.34 2.27 13.73", "saddle 2": "Si69 6.27 -0.90 14.42; Si74 8.22 0.72 16.46; O77 6.64 0.57 15.06; O78 9.08 0.11 15.23; F100 7.32 -0.24 17.33; F101 9.44 0.92 17.51; S103 5.45 2.14 15.00; F104 4.38 3.35 14.90; F105 4.54 1.41 16.05; F106 7.76 2.26 16.47; F107 4.84 1.50 13.73", "the path's end": "Si69 6.28 -0.85 14.40; Si74 9.01 0.84 16.96; O77 6.62 0.65 14.96; O78 9.56 0.19 15.61; F100 7.87 -0.03 17.58; F101 10.17 0.94 18.02; S103 5.62 2.02 15.29; F104 4.52 3.27 15.57; F105 4.89 1.21 16.43; F106 8.47 2.30 16.75; F107 4.69 1.61 14.08"}, "notes_on_the_results": {"doubts": ["The path's start lies 0.57 eV above the adsorbed complex. No path up to it was converged, so a higher saddle may lie there.", "Another proposed path, which might be lower, came to nothing in DFT. The path has a hump, at which no saddle was found."]}, "run_times": ["search for the lowest product with the learned potential PET-MAD and D3(BJ), 2 runs (102 to 107 atoms): 700 to 719 s each on 16 vCPUs (AMD EPYC).", "relaxations with the learned potential PET-MAD and D3(BJ) (102 atoms): 377 s on 8 vCPUs (AMD EPYC).", "search for the step's paths with the learned potential PET-MAD and D3(BJ) (107 atoms): 6,711 s on 16 vCPUs (AMD EPYC).", "starts for a second search with the learned potential PET-MAD and D3(BJ) (107 atoms): 327 s on 8 vCPUs (AMD EPYC).", "searches for saddles and their ends with a learned potential, and not DFT (107 atoms): 138 s on one shared H100.", "single points on a second search's paths with the learned potential PET-MAD and D3(BJ) (107 atoms): 147 s on 4 vCPUs (AMD EPYC).", "first guesses at the step's saddles with the learned potential PET-MAD and D3(BJ) (107 atoms): 497 s on 16 vCPUs (AMD EPYC).", "relaxations with a learned potential, and not DFT (107 atoms): 82 s on one shared H100.", "checks of the proposed structures with the learned potential PET-MAD and D3(BJ) (107 atoms): 36 s on 8 vCPUs (Intel Xeon).", "single points of a molecule or a capped cluster in HSE06-D3(BJ), ωB97M-V, r²SCAN+rVV10, in a triple-zeta basis, in PySCF, 2 runs (5 to 10 atoms): 51 to 58 s each on 8 vCPUs (AMD EPYC).", "CCSD(T) of a molecule or a capped cluster in a triple-zeta basis, with MP2 in a quadruple-zeta one, in PySCF, 2 runs (5 to 10 atoms): 57 to 140 s each on 8 vCPUs (AMD EPYC).", "single points of a molecule or a capped cluster in HSE06-D3(BJ), ωB97M-V, r²SCAN+rVV10, in a triple-zeta basis, in PySCF, 4 runs (15 atoms): 91 to 145 s each on 16 vCPUs (AMD EPYC, Intel Xeon).", "CCSD(T) of a molecule or a capped cluster in a triple-zeta basis, with MP2 in a quadruple-zeta one, in PySCF, 4 runs (15 atoms): 1,790 to 2,710 s each on 16 vCPUs (AMD EPYC)."]}